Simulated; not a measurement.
{"formula": "Rh2S3", "space_group": "Pbcn", "property": "an insulator's quasiparticle gap, as photoemission measures it", "method": {"name": "G₀W₀, starting from the crystal as relaxed in r²SCAN", "program": "dft", "settings": {"start": "HSE06"}, "as_run": ["G₀W₀ from HSE06, by the DFT code, on the structure that r²SCAN relaxed in the DFT code, with the screening's full dependence on frequency and without spin–orbit coupling or phonons."], "by_quantity": ["band gap, least direct gap: G₀W₀ from HSE06"], "in_general": "One step of many-body perturbation theory corrects a starting functional's band edges for screened exchange and correlation. Excitons, phonons and spin–orbit coupling, which usually lower absorption edges, are left out. Started from r²SCAN it averaged 0.1 eV above 24 simple solids' measured gaps, and started from HSE06 0.3, scattering by 0.2. Those tests extrapolated the basis, where this calculation takes the DFT code's correction for it, and their errors needn't hold where compact d or f levels form a band edge. The DFT code calculates the quasiparticle levels. Our own scripts extrapolate them in k-points, apply the DFT code's correction for the incomplete basis, interpolate the corrections onto the crystal's denser bands, and for heavy atoms may estimate spin–orbit coupling from its effect in r²SCAN."}, "notes": ["G₀W₀ from HSE06, by the DFT code, on the structure that r²SCAN relaxed in the DFT code, with the screening's full dependence on frequency and without spin–orbit coupling or phonons."], "caution": "Some of these results are doubtful; see the notes after them.", "structure": {"cell": {"a": 8.513, "b": 6.005, "c": 6.163}, "sites": [["Rh", "8d", 0.1064, 0.2487, 0.0327], ["S", "4c", 0, 0.548, 0.25], ["S", "8d", 0.1515, 0.1092, 0.3935]], "relaxed_in": "r²SCAN", "starting_structure": "a measured one from the Crystallography Open Database"}, "values": {"band_gap_by_G₀W₀_from_HSE06_in_eV": 1.03, "least_direct_gap_by_G₀W₀_from_HSE06_in_eV": 1.03, "excess_of_the_least_direct_gap_over_the_band_gap_by_G₀W₀_from_HSE06_in_eV": 0}, "notes_on_the_results": {"notes": ["Band gap by G₀W₀: 1.03 eV, direct, at Γ.", "In HSE06, G₀W₀'s two edge states lie 1.16 eV apart. With bare exact exchange in place of HSE06's exchange and correlation they would lie 7.0 eV apart, so screening takes back 6.0 eV. The quasiparticles' weights Z are 0.78 at the top and 0.76 at the bottom.", "Convergence: 18 k-points, with the screening and the empty bands cut off at 100 eV, give an unconverged 1.34 eV between the final edge states. Extrapolating the mesh, from 8 and 18 points, changes that by −0.01 eV. The DFT code's own correction for the incomplete basis, taken from two further runs on that finer mesh, one without it and one with it and with the program's own choice of bands and screening cutoff, changes those states' separation by −0.30 eV. The numerical error is about ±0.25 eV, mostly from the basis. That error's share from the basis isn't measured for this crystal, but is taken as 40% of the correction, and at least 0.25 eV.", "The compact d levels of Rh converge very slowly with the basis in GW, so where they form a band edge, the gap rests on the DFT code's correction for that basis, and may be off by a few tenths of an eV. But its accuracy isn't established for Rh, where the error may be larger. Spin–orbit coupling changes r²SCAN's gap by under 0.02 eV."], "on_the_method": {"caveats": ["The compact d levels of Rh converge very slowly with the basis in GW, so where they form a band edge, the gap rests on the DFT code's correction for that basis, and may be off by a few tenths of an eV. But its accuracy isn't established for Rh, where the error may be larger.", "The numerical error is about ±0.25 eV, mostly from the basis. That error's share from the basis isn't measured for this crystal, but is taken as 40% of the correction, and at least 0.25 eV."], "uncertainty_of_the_calculation": {"band gap": "0.25 eV"}}}, "run_times": {"this_calculation": ["G₀W₀@HSE06 quasiparticle energies with their ground state (20 atoms, 8 k-points, 819 bands, 100 eV screening cutoff): 3.6 h on 4 vCPUs (Intel Xeon).", "G₀W₀@HSE06 quasiparticle energies with their ground state (20 atoms, 18 k-points, 819 bands, 100 eV screening cutoff): 9.7 min on 16 vCPUs (AMD EPYC).", "G₀W₀@HSE06 quasiparticle energies without the basis correction, with their ground state (20 atoms, 18 k-points, 819 bands, 100 eV screening cutoff): 46 s on 16 vCPUs (Intel Xeon).", "G₀W₀@HSE06 quasiparticle energies with the basis correction, with their ground state (20 atoms, 18 k-points, 533 bands, 100 eV screening cutoff): 42 s on 16 vCPUs (Intel Xeon).", "r²SCAN single point with band energies, 2 runs (20 atoms, 72 k-points): 16 s (bands at 7 k-points) and 20 s (bands at 1 k-point) on 4 vCPUs.", "r²SCAN+SOC single point with band energies (20 atoms, 72 k-points, with a search for the band edges over many further k-points): 12 min on 16 vCPUs (Intel Xeon).", "Together these used 21 vCPU-hours."]}}